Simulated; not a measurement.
{"formula": "AgAsSe2", "space_group": "R-3m", "property": "the gap and the moments in a hybrid functional", "method": {"name": "a hybrid functional, starting from the crystal as relaxed in r²SCAN", "program": "dft", "settings": {"hybrid": "B3LYP"}, "run_in": "B3LYP", "as_run": ["The DFT code calculated the crystal as relaxed in r²SCAN, with no atom moved, in B3LYP, which has 20% exact exchange at every range, with parameters fitted to molecules."], "in_general": "Bands and any moments are made self-consistent in the hybrid from the ground state's magnetic order, with atoms held and without spin–orbit coupling. The less a crystal screens, the more exact exchange it needs. In our tests against 125 nonmagnetic solids' measured gaps, HSE06 was mostly nearer where PBE0 gave under 5 eV, which averaged 0.5 too wide. PBE0 was nearer above. Beyond 6.5 eV both fell short. The DFT code gives the levels and the moments, and our own scripts find the band edges among them."}, "notes": ["The DFT code calculated the crystal as relaxed in r²SCAN, with no atom moved, in B3LYP, which has 20% exact exchange at every range, with parameters fitted to molecules."], "structure": {"cell": {"a": 3.892, "c": 19.619}, "sites": [["Ag", "3a", 0, 0, 0], ["As", "3b", 0, 0, 0.5], ["Se", "6c", 0, 0, 0.2454]], "relaxed_in": "r²SCAN", "starting_structure": "a measured one from the Crystallography Open Database"}, "values": {"band_gap_by_B3LYP_in_eV": 0.71}, "notes_on_the_results": {"notes": ["Band gap (B3LYP): 0.71 eV, indirect, from a point near k = (0.21, 0.21, 0) to a point near k = (0, 0.18, 0.44). The least direct gap is 1.55 eV, at a point near k = (0, 0.19, 0.21). r²SCAN's own gap is 0.11 eV, and its least direct gap is 0.94 eV. Here k is in the reciprocal axes of the conventional cell."]}, "run_times": {"this_calculation": ["B3LYP single point, 2 runs (4 atoms, 196 k-points): 9 to 19 s each on 16 vCPUs.", "B3LYP single point with band energies, 3 runs (4 atoms, 196 k-points): from 46 s (bands at 8 k-points) to 55 s (bands at 11 k-points) on 16 vCPUs (AMD EPYC), summing to 2.5 min.", "Together these used 48 vCPU-minutes."]}}